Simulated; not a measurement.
{"formula": "LiC12", "space_group": "P6/mmm", "property": "Bader charges", "method": {"name": "r²SCAN+rVV10, with Bader's analysis of the density", "program": "our DFT code", "known_error": "In our tests on over 100 crystals, our DFT code's and VASP's mean charges of an element differed by 0.01 e in the median, and by about 0.3 e at most, in perchlorates, where our DFT code's match a calculation with all the electrons."}, "notes": ["A Bader charge is not an oxidation state: in a salt it's usually smaller, and in an alloy it also counts how the atoms share the space.", "Our own script averages the atoms' charges, and gives any maximum of the density on a bond between two like atoms of a non-metal or metalloid to those atoms.", "Electrons between the atoms, as in an electride, count as an atom's unless the density has a maximum there."], "values": {"mean_charges_e": {"Li": 0.89, "C": -0.07}, "mean_basin_volumes_Å3": {"Li": 3.2, "C": 8.9}}, "structure": {"cell": {"a": 4.278, "c": 6.946}, "sites": [["Li", "1a", 0, 0, 0], ["C", "12n", 0.3332, 0, 0.2666]], "relaxed_in": "r²SCAN+rVV10", "starting_structure": "a calculated one from the Materials Project"}, "ground_state": {"method": "r²SCAN+rVV10", "program": "our DFT code", "energy_above_hull_meV_per_atom": 0, "magnetic_order": "none"}, "run_times": {"this_property": ["Our DFT code, r²SCAN+rVV10 single point with Bader charges (13 atoms, 1,008 k-points): 9 s on 4 vCPUs (AMD EPYC)."]}}